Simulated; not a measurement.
{"formula": "Sc2Ir2Zn", "space_group": "Immm", "property": "Mössbauer parameters", "of": {"nucleus": "193Ir"}, "method": {"name": "r²SCAN", "program": "dft", "known_error": "These runs use's own PAW data, which differ from the ground state's."}, "notes": ["Spin–orbit coupling is left out, which can move the gradients at and beside Ir. In our tests it moved some heavy elements' by next to nothing, and Bi's in Bi₂Se₃ by over half."], "values": {"sites": {"Ir": {"isomer_shift_mm_per_s": 1.58, "quadrupole_splitting_mm_per_s": -6.83, "Vzz_1e21_V_per_m2": -41.1, "asymmetry": 0.7, "Vzz_axis": "along b (towards a neighbouring Ir)"}}}, "structure": {"cell": {"a": 4.06, "b": 5.662, "c": 7.614}, "sites": [["Sc", "4i", 0, 0, 0.2967], ["Ir", "4g", 0, 0.2699, 0], ["Zn", "2b", 0, 0.5, 0.5]], "relaxed_in": "r²SCAN", "starting_structure": "a calculated one from the Alexandria database"}, "ground_state": {"method": "r²SCAN", "program": "dft", "energy_above_hull_meV_per_atom": 82, "magnetic_order": "none"}, "notes_on_the_results": {"notes": ["The parameters are for atoms at rest. Velocities are for the γ ray of 73 keV. The splitting has the sign of eQVzz, for the ground level's tabulated quadrupole moment Q of +751 mb (Stone, IAEA, INDC(NDS)-0833, 2021).", "By Löwdin's projections in the DFT code, Ir's d orbitals hold 8.29 electrons, and dxy + dx²−y² − (dxz + dyz)/2 − dz² is +0.14, with z along the axis of Vzz. These counts move charge from anions to cations, so they compare only between sites with like neighbours, and to about 0.03 electron. A positive imbalance makes Vzz more positive, but uneven p orbitals, which aren't counted, often outweigh it.", "The isomer shift is against Ir metal, from the density at the nucleus by a straight line that is fitted to the measured shifts of 7 sites. So few sites make the known error itself unsure, and five of them are complex ions, which we calculated in salts of our own choice."]}, "run_times": {"this_property": ["r²SCAN single point with electric field gradients (5 atoms, 4,800 k-points): 89 s on 4 vCPUs (Intel Xeon).", "r²SCAN single point with electric field gradients on a coarser k-mesh as a check (5 atoms, 2,304 k-points): 30 s on 4 vCPUs (Intel Xeon).", "r²SCAN single point (5 atoms, 1,152 k-points): 45 s on 4 vCPUs (Intel Xeon).", "Together these used 11 vCPU-minutes."]}}